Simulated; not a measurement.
{"title": "β-hydride elimination, on amorphous SiO₂ with 4.1 OH per nm²: first SiH(NMe₂)₃ binds at O–H and loses NMe₂ as HNMe₂; and in this step the grafted group's NMe₂ gives a hydrogen to the central atom and leaves", "sort": "β-hydride elimination", "process": "Steps of this sort occur in a precursor's thermal decomposition, as in chemical vapour deposition. These molecules and this surface are one of many combinations that were calculated for comparison, and need not be a working process.", "equation": "O–SiH(NMe₂)₂* → O–SiH₂(NMe₂)* + MeN=CH₂", "notation": "A star marks what is bound to the surface. The atoms before a grafted atom count the surface's hydrogens that its ligands have taken, and it may be bonded to more. NMe₂ is dimethylamido.", "surface": "amorphous SiO₂ with 4.1 OH per nm², carrying the product of O–H* + SiH(NMe₂)₃ → O–SiH(NMe₂)₂* + HNMe₂. Its Si atom is bonded to one O of the face's own", "molecules": ["SiH(NMe₂)₃, tris(dimethylamino)silane (3DMAS)"], "series": [{"series": "on several surfaces: first SiH(NMe₂)₃ binds at X–H and loses NMe₂ as HNMe₂; and in this step the grafted group's NMe₂ gives a hydrogen to the central atom and leaves", "what_changes": "the surface", "here": "amorphous SiO₂ with 4.1 OH per nm²"}], "method": {"slab": "The slab was cut from a glass that the learned potential PET-MAD-S 1.6 quenched from the melt, and that r²SCAN+rVV10 relaxed to zero stress. Its lower part is held, and the cut bonds there are capped with H or OH. That potential chose which silanols to condense, and annealed the top, and r²SCAN+rVV10 then chose among several forms. This is one patch of 1.5 nm² of one glass, whose sites differ from each other and from other patches'. It has strained small rings, and hollows about 5 Å deep. For this record DFT relaxed all but the 34 held atoms of the slab's 120 (Si₃₀C₄H₂₄N₂O₆₀), in a periodic cell of 12.05 by 12.04 Å at 91° (1.45 nm²) that is 27.5 Å high.", "dft": "Plane-wave PAW DFT in our DFT code, with a cutoff of 540 eV (around which the plane waves fade out), the Γ point alone, Gaussian smearing of 0.01 eV and a dipole correction. Each gas is one molecule in a box, at the same cutoff. Structures were converged on r²SCAN+rVV10's own forces, to 0.03 eV/Å unless a doubt says otherwise, by our optimiser, in which a learned potential only chooses the next point. Each energy is then a single point with a search for lower electronic states, magnetic ones included. The values in HSE06-D3(BJ), rev-vdW-DF2, RPBE and ωB97M-V are such single points on r²SCAN+rVV10's structures, and not those methods' own minima or saddles. RPBE has no dispersion term, so can put a state that dispersion binds, as it does a large adsorbed molecule, far too high.", "search": "Paths were searched with the potential PET-MAD (PET-MAD-S 1.6, learned from r²SCAN without spin), with D3(BJ) added. From 4 choices of reacting atoms it relaxed 160 poses with the bonds half made, tried to climb from 32 of them to saddles, and drove the bonds from 20 other starts, and found 14 paths, repeats included. A second learned potential made 171 further searches for saddles. The path that is given began as the second potential's proposal. 5 of the lowest paths were then tried in DFT. The record gives one that runs downhill from the gas if there is one, and otherwise the lowest, preferring those without side reactions. Each saddle has a negative curvature in DFT, and was followed down on both sides. A lower path, or another reaction altogether, may exist.", "clusters": "A value “on a cluster” is the slab's in ωB97M-V, plus the named method's less ωB97M-V's on C2H12N2O4Si2, which is cut from each structure around the reacting atoms, with H on its 5 cut bonds. A gas is its own cluster. Those runs are our DFT code's, all-electron and scalar-relativistic, with the functionals in x2c-TZVPPall with added diffuse functions, and with no counterpoise correction. CCSD(T) is on restricted Hartree–Fock orbitals, with a frozen core and frozen natural orbitals, in x2c-TZVPPall, and MP2 adds the step to x2c-QZVPPall with diffuse functions, without extrapolating. Whatever the cluster leaves out, such as most of a molecule's binding by dispersion, stays the hybrid's. As a test of the cut, the change from r²SCAN+rVV10 to ωB97M-V in the barrier differs by 0.07 eV between cluster and slab, or 2% of that value.", "zero_point_terms": "They are harmonic, from the vibrations of 13 atoms at and around the reacting bonds, with all the others held. Each is for r²SCAN+rVV10's own states, and needn't suit a method whose value is between others. ", "warnings": "The optimiser's points go through the program's interface for dynamics, which can warn of a trajectory's energy whenever the search jumps to an unrelated structure. A real change of electronic state at a given structure shows against its single point, and is then listed as a doubt."}, "known_errors": ["This sort of step hasn't been checked against measurements. Where 17 of our saddles' energies from the gas were set against experiments, mostly for small molecules on silicon and metals, r²SCAN+rVV10 was off by 0.38 eV on average (70% of their mean size), and too low in 16. On the same structures the error was 0.30 eV (55%) in rev-vdW-DF2, 0.28 eV (51%) in RPBE.", "In 97 random steps of this kind, searched with one potential, a second search with twice the tries found a path more than 0.1 eV lower, or one with no barrier, in 16, where barriers averaged 0.9 eV. Three slower ones hadn't ended, and neither search can find a mechanism that wasn't among its routes.", "On our structures, mostly of non-metals, VASP's single points repeated 133 of r²SCAN+rVV10's barriers to 0.008 eV on average (1% of their mean size), and 159 reaction energies to 0.012 eV (1%). A finer k-mesh moved such values by under 0.01 eV on average (under 1%), and by 0.17 eV at most.", "Energies are electronic ones, extrapolated to no smearing, with no zero-point, thermal or entropy terms and no spin–orbit coupling. They hold for this slab and coverage, and the slab's size wasn't varied for this case."], "reacting_bonds": {"site_and_mechanism": "from a CH₃ bonded to one N", "bonds_to_form": ["Si101–H109"], "bonds_to_break": ["C105–H109"], "bonds_free_to_break_or_stay": ["Si101–N104"]}, "outcome": "One saddle was found on the path.", "values": [{"quantity": "barrier", "definition": "The energy of the saddle less that of the surface before the step. The path itself starts 0.32 eV above the latter, and no barrier between those two was calculated.", "eV": {"r²SCAN+rVV10": 3.07, "CCSD(T) on a cluster": 3.3, "HSE06-D3(BJ)": 3.12, "rev-vdW-DF2": 2.91, "RPBE": 3.04, "ωB97M-V": 3.16}, "agreement": "The slab's 4 methods with dispersion span 0.25 eV, or 8% of r²SCAN+rVV10's value.", "zero_point_term_to_add_eV": {"r²SCAN+rVV10": -0.08}}, {"quantity": "reverse barrier", "definition": "The energy of the saddle less that of the path's end.", "eV": {"r²SCAN+rVV10": 1.49, "CCSD(T) on a cluster": 1.81, "HSE06-D3(BJ)": 1.54, "rev-vdW-DF2": 1.46, "RPBE": 1.5, "ωB97M-V": 1.63}, "agreement": "The slab's 4 methods with dispersion span 0.17 eV, or 11% of r²SCAN+rVV10's value.", "zero_point_term_to_add_eV": {"r²SCAN+rVV10": 0.04}}, {"quantity": "reaction energy", "definition": "The energy of the products apart less that of the surface before the step. It's negative where the step releases energy. The surface after was relaxed from this path's end, and may not be in its lowest form.", "eV": {"r²SCAN+rVV10": 2.36, "CCSD(T) on a cluster": 2.21, "HSE06-D3(BJ)": 2.39, "rev-vdW-DF2": 2.2, "RPBE": 1.68, "ωB97M-V": 2.27}, "agreement": "The slab's 4 methods with dispersion agree on the sign, and span 0.19 eV, or 8% of r²SCAN+rVV10's value. RPBE, without dispersion, has the same sign as r²SCAN+rVV10.", "zero_point_term_to_add_eV": {"r²SCAN+rVV10": -0.19}}, {"quantity": "reaction energy to the lowest product found", "definition": "The same equation's energy, to the lowest product of a separate search over sites and conformers, which a learned potential proposed and DFT relaxed. No path to that product was calculated. This case's series take this value. Its route or site, before it relaxed: from a CH₃ bonded to one N. In it Si101 is bonded to H102, H119, O92 and N104; H119 is bonded to Si101.", "eV": {"r²SCAN+rVV10": 2.13, "HSE06-D3(BJ)": 2.2, "rev-vdW-DF2": 1.94, "RPBE": 1.3, "ωB97M-V": 2.11}, "agreement": "The slab's 4 methods with dispersion agree on the sign, and span 0.26 eV, or 12% of r²SCAN+rVV10's value. RPBE, without dispersion, has the same sign as r²SCAN+rVV10."}, {"quantity": "reaction energy before anything leaves", "definition": "The energy of the path's end less that of the surface before the step.", "eV": {"r²SCAN+rVV10": 1.58, "CCSD(T) on a cluster": 1.49, "HSE06-D3(BJ)": 1.58, "rev-vdW-DF2": 1.45, "RPBE": 1.54, "ωB97M-V": 1.53}, "agreement": "The slab's 4 methods with dispersion agree on the sign, and span 0.13 eV, or 8% of r²SCAN+rVV10's value. RPBE, without dispersion, has the same sign as r²SCAN+rVV10.", "zero_point_term_to_add_eV": {"r²SCAN+rVV10": -0.13}}, {"quantity": "desorption energy of what leaves", "definition": "The energy of the products apart less that of the path's end. It includes the surface's relaxation afterwards, and no barrier to it was searched for.", "eV": {"r²SCAN+rVV10": 0.78, "CCSD(T) on a cluster": 0.72, "HSE06-D3(BJ)": 0.81, "rev-vdW-DF2": 0.75, "RPBE": 0.14, "ωB97M-V": 0.74}, "agreement": "The slab's 4 methods with dispersion agree on the sign, and span 0.07 eV, or 9% of r²SCAN+rVV10's value. RPBE, without dispersion, has the same sign as r²SCAN+rVV10.", "zero_point_term_to_add_eV": {"r²SCAN+rVV10": -0.07}}], "rate_constants": {"about": "log₁₀ of rates in s⁻¹ over one saddle at one site, by harmonic transition-state theory. Each takes its method's energies, and r²SCAN+rVV10's quantum vibrations of the atoms that the zero-point terms cover, with those under 50 cm⁻¹ raised to that. The spread is that of the methods with dispersion. It isn't the whole error, since tunnelling, other paths, anharmonic motion and the other atoms' entropy are left out. None is given where a barrier is too low for the theory, or from a molecule that the method binds by under 3kT. They haven't been checked against measurements, and aren't rates of growth or etching.", "tables": [{"of": "From the surface before the step over the saddle. ", "rates": [{"celsius": 100, "log10_per_second": {"r²SCAN+rVV10": -28.4, "CCSD(T) on a cluster": -31.5, "HSE06-D3(BJ)": -29.1, "rev-vdW-DF2": -26.2, "RPBE": -28.0, "ωB97M-V": -29.7}, "spread_in_decades": 5.3}, {"celsius": 200, "log10_per_second": {"r²SCAN+rVV10": -19.9, "CCSD(T) on a cluster": -22.3, "HSE06-D3(BJ)": -20.4, "rev-vdW-DF2": -18.2, "RPBE": -19.6, "ωB97M-V": -20.9}, "spread_in_decades": 4.1}, {"celsius": 300, "log10_per_second": {"r²SCAN+rVV10": -14.3, "CCSD(T) on a cluster": -16.3, "HSE06-D3(BJ)": -14.8, "rev-vdW-DF2": -12.9, "RPBE": -14.1, "ωB97M-V": -15.1}, "spread_in_decades": 3.4}, {"celsius": 400, "log10_per_second": {"r²SCAN+rVV10": -10.4, "CCSD(T) on a cluster": -12.1, "HSE06-D3(BJ)": -10.8, "rev-vdW-DF2": -9.2, "RPBE": -10.2, "ωB97M-V": -11.1}, "spread_in_decades": 2.9}]}, {"of": "Backwards from the path's end over the saddle. The molecule can desorb instead, so this doesn't rank gases by how readily they react. ", "rates": [{"celsius": 100, "log10_per_second": {"r²SCAN+rVV10": -9.3, "CCSD(T) on a cluster": -13.6, "HSE06-D3(BJ)": -10.0, "rev-vdW-DF2": -8.8, "RPBE": null, "ωB97M-V": -11.2}, "spread_in_decades": 4.8}, {"celsius": 200, "log10_per_second": {"r²SCAN+rVV10": -5.0, "CCSD(T) on a cluster": -8.4, "HSE06-D3(BJ)": -5.5, "rev-vdW-DF2": -4.6, "RPBE": null, "ωB97M-V": -6.5}, "spread_in_decades": 3.8}, {"celsius": 300, "log10_per_second": {"r²SCAN+rVV10": -2.2, "CCSD(T) on a cluster": -5.0, "HSE06-D3(BJ)": -2.7, "rev-vdW-DF2": -1.9, "RPBE": null, "ωB97M-V": -3.4}, "spread_in_decades": 3.1}, {"celsius": 400, "log10_per_second": {"r²SCAN+rVV10": -0.3, "CCSD(T) on a cluster": -2.6, "HSE06-D3(BJ)": -0.6, "rev-vdW-DF2": 0.0, "RPBE": null, "ωB97M-V": -1.3}, "spread_in_decades": 2.6}]}]}, "states": {"about": "All of these are r²SCAN+rVV10's, unless a key names another method. An atom's number is its place in the cell, and a bonded neighbour is any atom within about 1.3 times the sum of the covalent radii, which at a saddle can be a mere contact. Energies count from the surface before the step, with any arriving gas far away. An imaginary wavenumber is from DFT's curvature along a direction that the optimiser's model gave, so its size is a lower limit. Stiff vibrations are the harmonic ones above 1300 cm⁻¹, of the atoms around the reacting bonds alone. A slab's gap and edges are those of the whole thin slab at its k-points, surface states and underside included, so they aren't the material's own. Where a molecule has no bound empty level, its LUMO is a state of its box. The dipole is the whole cell's, and is positive where its positive end is on top.", "in_order": [{"state": "the surface before the step", "is": "a minimum", "energy_eV": 0.0, "lengths_Å": {"Si101–H109": 2.83, "C105–H109": 1.09, "Si101–N104": 1.69}, "bonded_neighbours_Å": {"Si101": "H102 1.48, O92 1.64, N104 1.69, N113 1.76", "N104": "C105 1.45, C103 1.45, Si101 1.69", "C105": "H109 1.09, H111 1.10, H110 1.10, N104 1.45", "H109": "C105 1.09"}, "bader_charges_e": {"Si101": 3.15, "N104": -1.57, "C105": 0.4, "H109": 0.02}, "gap_eV": {"r²SCAN+rVV10": 4.01, "HSE06-D3(BJ)": 4.9}, "band_edges_from_the_vacuum_eV": {"r²SCAN+rVV10": {"highest_filled": -5.52, "lowest_empty": -1.51}, "HSE06-D3(BJ)": {"highest_filled": -6.19, "lowest_empty": -1.29}}, "dipole_e_Å": -0.18}, {"state": "the path's start", "is": "a minimum", "energy_eV": 0.32, "lengths_Å": {"Si101–H109": 2.77, "C105–H109": 1.09, "Si101–N104": 1.7}}, {"state": "the saddle", "is": "a saddle", "energy_eV": 3.07, "lengths_Å": {"Si101–H109": 1.78, "C105–H109": 1.24, "Si101–N104": 2.38}, "angles_deg": {"C105–H109–Si101": 106, "N104–Si101–H109": 62}, "imaginary_wavenumber_per_cm": 318, "bonded_neighbours_Å": {"Si101": "H102 1.46, H109 1.78, O92 1.61, N113 1.68, N104 2.38", "N104": "C105 1.39, C103 1.46, Si71 1.91, Si101 2.38", "C105": "H111 1.09, H110 1.09, H109 1.24, N104 1.39", "H109": "C105 1.24, Si101 1.78"}, "bader_charges_e": {"Si101": 2.97, "N104": -1.4, "C105": 0.42, "H109": -0.28}, "gap_eV": {"r²SCAN+rVV10": 3.72, "HSE06-D3(BJ)": 4.63}, "dipole_e_Å": 0.25, "other_bonds_since_the_reactants": "Si71–N104 formed"}, {"state": "the path's end", "is": "a minimum", "energy_eV": 1.58, "lengths_Å": {"Si101–H109": 1.49, "C105–H109": 3.62, "Si101–N104": 4.1}, "bonded_neighbours_Å": {"Si101": "H102 1.48, H109 1.49, O92 1.63, N113 1.71", "N104": "C105 1.26, C103 1.45", "C105": "H111 1.09, H110 1.09, N104 1.26", "H109": "Si101 1.49"}, "bader_charges_e": {"Si101": 3.06, "N104": -1.26, "C105": 0.79, "H109": -0.72}, "gap_eV": {"r²SCAN+rVV10": 3.63, "HSE06-D3(BJ)": 4.8}, "dipole_e_Å": -0.01}, {"state": "the surface after the step", "is": "a minimum", "lengths_Å": {"Si101–H109": 1.49}, "stiff_vibrations_per_cm": [2198, 2231], "bonded_neighbours_Å": {"Si101": "H102 1.48, H109 1.49, O92 1.64, N113 1.71", "H109": "Si101 1.49"}, "bader_charges_e": {"Si101": 3.06, "H109": -0.71}, "gap_eV": {"r²SCAN+rVV10": 3.98, "HSE06-D3(BJ)": 4.87}, "band_edges_from_the_vacuum_eV": {"r²SCAN+rVV10": {"highest_filled": -5.96, "lowest_empty": -1.97}, "HSE06-D3(BJ)": {"highest_filled": -6.61, "lowest_empty": -1.74}}, "dipole_e_Å": -0.54}, {"state": "the leaving gas", "is": "a molecule of C₂H₅N", "bonded_neighbours_Å": {"N104": "C105 1.26, C103 1.44", "C105": "H111 1.09, H110 1.10, N104 1.26"}, "bader_charges_e": {"N104": -1.21, "C105": 0.78}, "homo_lumo_gap_eV": {"r²SCAN+rVV10": 4.95, "HSE06-D3(BJ)": 6.16}}]}, "structures": {"about": "Positions in Å of the reacting groups and the atoms that hold them, with the vacuum along +z. The slab is periodic in its plane, so two bonded atoms may be printed a cell apart. The minima and saddles are r²SCAN+rVV10's.", "the path's start": "Si71 10.31 0.69 14.46; O92 11.23 0.86 15.76; Si101 11.42 -0.17 17.04; H102 12.37 -1.23 16.61; C103 9.84 -2.43 17.48; N104 9.98 -0.98 17.43; C105 8.84 -0.27 17.98; H106 9.75 -2.79 18.51; H107 10.71 -2.91 17.03; H108 8.95 -2.75 16.93; H109 8.98 0.81 17.89; H110 8.68 -0.51 19.04; H111 7.92 -0.54 17.44; N113 11.94 0.85 18.30", "the saddle": "Si71 10.36 0.64 14.72; O92 11.82 1.28 15.38; Si101 12.58 0.39 16.47; H102 12.66 -1.06 16.70; C103 10.01 -1.75 16.58; N104 10.32 -0.34 16.36; C105 10.39 0.42 17.53; H106 10.69 -2.18 17.33; H107 10.14 -2.31 15.66; H108 8.99 -1.89 16.93; H109 11.56 0.63 17.90; H110 10.02 -0.07 18.43; H111 10.02 1.44 17.44; N113 14.12 1.03 16.69", "the path's end": "Si71 10.28 0.68 14.47; O92 11.10 0.88 15.84; Si101 12.49 0.57 16.64; H102 12.88 -0.86 16.55; C103 9.85 -2.42 17.18; N104 8.89 -1.36 16.95; C105 8.83 -0.38 17.75; H106 10.45 -2.26 18.09; H107 10.51 -2.50 16.31; H108 9.31 -3.37 17.25; H109 12.20 0.92 18.06; H110 9.48 -0.30 18.62; H111 8.12 0.42 17.55; N113 13.74 1.49 15.92"}, "run_times": ["search for the lowest product with the learned potential PET-MAD and D3(BJ), 2 runs (120 to 130 atoms): 690 to 811 s each on 16 vCPUs (AMD EPYC).", "first guesses at the step's saddles with the learned potential PET-MAD and D3(BJ), 2 runs (120 to 130 atoms): 344 to 527 s each on 16 vCPUs (AMD EPYC, Intel Xeon).", "relaxations with a learned potential, and not DFT, 2 runs (112 to 120 atoms): 23 to 52 s each on one shared H100.", "checks of the proposed structures with the learned potential PET-MAD and D3(BJ), 3 runs (120 to 130 atoms): 60 to 252 s each on 8 vCPUs (AMD EPYC, Intel Xeon).", "r²SCAN+rVV10 relaxation in our DFT code, with the learned potential PET-MAD choosing the steps, 11 runs (101 to 120 atoms): 38 to 134 s each on 16 vCPUs (AMD EPYC, Intel Xeon).", "r²SCAN+rVV10 single point in our DFT code, with a search for lower electronic states, 14 runs (101 to 120 atoms): 40 to 160 s each on 16 vCPUs (AMD EPYC, Intel Xeon).", "r²SCAN+rVV10 relaxation of a molecule in our DFT code, with the learned potential PET-MAD choosing the steps, 2 runs (8 to 29 atoms): 43 to 79 s each on 8 vCPUs (AMD EPYC, Intel Xeon).", "r²SCAN+rVV10 single point of a molecule in our DFT code, with a search for lower electronic states, 2 runs (8 to 29 atoms): 45 to 92 s each on 8 vCPUs (AMD EPYC, Intel Xeon).", "search for the step's paths with the learned potential PET-MAD and D3(BJ) (120 atoms): 4,008 s on 16 vCPUs (AMD EPYC).", "searches for saddles and their ends with a learned potential, and not DFT, 3 runs (120 atoms): 34 to 184 s each on one shared H100.", "turning groups about their bonds, with no energies: 4 s on 4 vCPUs (Intel Xeon).", "r²SCAN+rVV10 search for saddles and their ends in our DFT code, with the learned potential PET-MAD choosing the steps (120 atoms): 2,771 s on 16 vCPUs (Intel Xeon).", "rev-vdW-DF2 single point in our DFT code, with a search for lower electronic states, 2 runs (112 to 120 atoms): 54 to 65 s each on 16 vCPUs (AMD EPYC).", "RPBE single point in our DFT code, with a search for lower electronic states, 2 runs (112 to 120 atoms): 25 to 37 s each on 16 vCPUs (AMD EPYC).", "HSE06-D3(BJ) single point in our DFT code, with a search for lower electronic states (112 atoms): 14 s on one H100.", "ωB97M-V single point in our DFT code, with a search for lower electronic states (112 atoms): 26 s on one H100.", "rev-vdW-DF2 single point of a molecule in our DFT code, with a search for lower electronic states (8 atoms): 59 s on 8 vCPUs (Intel Xeon).", "RPBE single point of a molecule in our DFT code, with a search for lower electronic states (8 atoms): 33 s on 8 vCPUs (Intel Xeon).", "HSE06-D3(BJ) single point of a molecule in our DFT code, with a search for lower electronic states (8 atoms): 66 s on 8 vCPUs (Intel Xeon).", "ωB97M-V single point of a molecule in our DFT code, with a search for lower electronic states (8 atoms): 176 s on 8 vCPUs (Intel Xeon).", "HSE06-D3(BJ) single point in our DFT code, with a search for lower electronic states (120 atoms): 15 s on one H200.", "ωB97M-V single point in our DFT code, with a search for lower electronic states (120 atoms): 30 s on one H200.", "rev-vdW-DF2 single points on 3 structures in our DFT code, with a search for lower electronic states (120 atoms): 273 s on 16 vCPUs (Intel Xeon).", "RPBE single points on 3 structures in our DFT code, with a search for lower electronic states (120 atoms): 234 s on 16 vCPUs (Intel Xeon).", "HSE06-D3(BJ) single points on 3 structures in our DFT code, with a search for lower electronic states (120 atoms): 41 s on one H100.", "ωB97M-V single points on 3 structures in our DFT code, with a search for lower electronic states (120 atoms): 74 s on one H100.", "r²SCAN+rVV10 force constants by finite differences in our DFT code, 4 runs (112 to 120 atoms): 205 to 1,207 s each on 16 vCPUs (AMD EPYC, Intel Xeon).", "r²SCAN+rVV10 force constants by finite differences in our DFT code (8 atoms): 405 s on 8 vCPUs (Intel Xeon).", "single points of a molecule or a capped cluster in HSE06-D3(BJ), ωB97M-V, r²SCAN+rVV10, in a triple-zeta basis, in our DFT code, 5 runs (8 to 22 atoms): 4 to 52 s each on 8 vCPUs (AMD EPYC, Intel Xeon).", "CCSD(T) of a molecule or a capped cluster in a triple-zeta basis, with MP2 in a quadruple-zeta one, in our DFT code, 3 runs (22 atoms): 52 to 78 s each on 32 vCPUs (AMD EPYC, Intel Xeon).", "CCSD(T) of a molecule or a capped cluster in a triple-zeta basis, with MP2 in a quadruple-zeta one, in our DFT code (14 atoms): 26 s on 16 vCPUs (AMD EPYC).", "CCSD(T) of a molecule or a capped cluster in a triple-zeta basis, with MP2 in a quadruple-zeta one, in our DFT code (8 atoms): 9 s on 8 vCPUs (AMD EPYC)."]}